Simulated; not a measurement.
{"formula": "CuGePS", "space_group": "R3m", "property": "dielectric response", "method": {"name": "r²SCAN perturbation theory, at 0 K", "program": "dft", "known_error": "In our tests against measurements, in r²SCAN, electronic permittivities were typically 5% off (81 crystals)."}, "notes": ["HSE06, or a U, can also open a gap in a crystal that is really a metal, and an insulator's response then doesn't apply to it.", "The remaining notes are on the crystal's structure and ground state.", "r²SCAN puts Cu's and Ag's filled d levels too high, so such a compound's gap is typically 0.6 to 1.1 eV too narrow, and can close."], "caution": "Some of these results are doubtful; see the notes after them.", "structure": {"cell": {"a": 3.747, "c": 18.462}, "sites": [["Cu", "3a", 0, 0, 0], ["Ge", "3a", 0, 0, 0.4928], ["P", "3a", 0, 0, 0.8798], ["S", "3a", 0, 0, 0.3731]], "relaxed_in": "r²SCAN", "starting_structure": "a calculated one, made by putting other elements into a structure from the Materials Project or the Crystallography Open Database and relaxing it with the learned potential PET-OMat"}, "values": {"static_permittivity": null, "electronic_permittivity": null, "ionic_permittivity": null, "refractive_index": null, "principal_refractive_indices": null, "birefringence": null, "reflectance_below_the_gap": null, "electronic_polarisability_Å3_per_formula_unit": null, "static_permittivity_tensor": null, "electronic_permittivity_tensor": null, "born_charges_e": null, "infrared_active_frequencies_cm-1": null, "permittivity_that_each_adds": null, "other_optical_frequencies_cm-1": null, "highest_polar_longitudinal_frequency_cm-1": null}, "ground_state": {"method": "r²SCAN", "program": "dft", "energy_above_hull_meV_per_atom": 0, "magnetic_order": "none"}, "notes_on_the_results": {"notes": ["No permittivity is given. In r²SCAN the crystal has no gap, so it screens a steady field completely.", "The crystal has no gap in r²SCAN, and a separate run found one of 0.64 eV in HSE06."]}}